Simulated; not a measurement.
{"formula": "GaAl2As3", "space_group": "Cc", "property": "point defect", "of": {"defect": "O on As's site", "site": ["As", "4a", 0.3749, 0.2501, 0.6251]}, "method": {"name": "r²SCAN supercell at one k-point, searched from several starting structures in PBEsol, corrected for its size, and set against HSE06's band edges", "program": "VASP 6.6.1, with our DFT code for the band edges and the permittivity, and pydefect 0.10.1 for the correction", "known_error": "Twenty donors' levels were 0.15 eV from measured ones on average, but the seven deeper than 0.1 eV were 0.4 off and the worst 1.4; formation energies were 0.5 eV off for Schottky and Frenkel pairs, nearly all in halides, and a like calculation of neutral oxygen vacancies was 0.8 eV off."}, "notes": ["Charges from +1 to −1 were calculated, in a supercell of 48 atoms whose images lie 10.6 Å apart. There, at one mean-value k-point, away from Γ, VASP relaxed 13 defect structures with PBEsol, and then, with r²SCAN, the best at each charge that the defect held. A relaxation stops, often at its first step in the second functional, once it is predicted to gain under 4 meV more in the first or 8 meV in the second, and that gain is counted. One that runs out of steps may have up to 50 meV left. The size correction (after Kumagai and Oba) uses a static permittivity of 11.2. Of three sites it is on the one that is lowest at a charge of +1, by 0.07 and 0.32 eV in PBEsol. Its other charges were started only there, and on another site its levels may differ.", "O₂ is taken as no richer than at 1000 K and 1 bar, and all else is at 0 K.", "Only the nearest neighbours are listed, so longer bonds may be left out.", "The remaining notes are on the crystal's structure and ground state.", "The gap in r²SCAN is typically 20 to 30% too narrow, by our tests."], "structure": {"cell": {"a": 6.948, "b": 12.043, "c": 6.948, "beta": 109.41}, "sites": [["Ga", "4a", 0, 0.0831, 0], ["Al", "4a", 0.0001, 0.2499, 0.4999], ["Al", "4a", 0.4993, 0.0834, 0.4999], ["As", "4a", 0.3745, 0.4166, 0.1248], ["As", "4a", 0.3749, 0.2501, 0.6251], ["As", "4a", 0.3752, 0.0834, 0.125]], "relaxed_in": "r²SCAN", "starting_structure": "a calculated one from the Alexandria database"}, "values": {"host_band_gap_eV": 2.08, "stable_charges": [1, -1], "further_charges_may_be_stable": true, "transition_levels": [{"charges": "+1/-1", "above_valence_band_eV": 1.19, "below_conduction_band_eV": 0.89}], "formation_energy_with_fermi_level_at_valence_band_top_eV": {"+1": 1.69, "0": 2.9, "-1": 4.07}, "formation_energy_with_fermi_level_in_mid_gap_eV": 2.73, "growth_for_these_energies": {"favours_the_defect": "most", "chemical_potentials_from_elements_at_0_K_eV": {"O": -5.28, "As": -0.91}, "in_equilibrium_with": ["elemental Ga", "solid AlAs from the Materials Project", "solid GaAs from the Materials Project", "solid Al₂O₃ from the Materials Project"]}, "capture_of_a_carrier": {"charge_before": -1, "captures": "hole", "zero_phonon_line_eV": 1.17, "relaxation_energy_eV": 0.71, "mean_phonon_energy_meV": 19, "huang_rhys_factor": 37.7, "classical_barrier_to_nonradiative_capture_eV": 0.08, "emission_peak_if_radiative_eV": 0.46, "emission_width_at_300_K_eV": 0.46}}, "ground_state": {"method": "r²SCAN", "program": "our DFT code", "energy_above_hull_meV_per_atom": 3, "magnetic_order": "none"}, "notes_on_the_results": {"notes": ["Aligned by the mean electrostatic potential, HSE06's valence-band top lies 0.21 eV below r²SCAN's, and its conduction-band bottom 0.08 eV above r²SCAN's, whose gap is 1.79 eV with the supercell's settings. Unless it is said below, a deep level stays put while those edges move, so its depth changes by that edge's shift.", "The level (+1/−1) takes more than one electron at once, but there the charge 0 lies 0.02 eV higher, so near that a negative U isn't shown.", "At a charge of +1, it has 3 Al at 1.92 Å, where As had 1 Ga at 2.46 Å and 3 Al at 2.46 Å (of which 1 Ga is now 3.57 Å away), and lies 0.6 Å off the site. At a charge of −1, it has 3 Al at 1.84 to 1.96 Å, where As had 1 Ga at 2.46 Å and 3 Al at 2.46 Å (of which 1 Ga is now 3.04 Å away), and lies 0.9 Å off the site, and one Al atom has moved 0.9 Å towards the defect's site.", "These energies put the crystal 3 meV per atom above its competing phases of other formulas, which is within the functional's error, so it is taken as level with them, which narrows the chemical potentials' range or fixes them.", "At a charge of −1 the defect can capture a hole from the valence-band top, which frees 1.17 eV. The atoms then move, by 6.9 amu^½ Å in mass-weighted distance, and give 0.71 eV to phonons, so the emission peaks at 0.46 eV. Of that relaxation, 0.03 eV is the correction for the cell's size, mostly for the ions' polarisation beyond it. The motion and its forces are only those within the cell. By the forces that set off that motion, the phonons' mean energy is 19 meV, and so the Huang–Rhys factor is 38. That makes the band 0.27 eV wide at half its height in the cold, and 0.46 eV at 300 K. The two states' parabolas cross 0.08 eV up, which is the classical barrier to capture without light. Any error in HSE06's gap passes into these energies. This capture is at the level (0/−1), 1.17 eV above the valence-band top and 0.91 eV below the conduction-band bottom. That isn't among the levels above, since the state at a charge of 0 misses being stable by 0.02 eV where it comes nearest. In that state, with one unpaired electron and 47% of the atoms' spin on one Ga, it has 3 Al at 1.91 Å, where As had 1 Ga at 2.46 Å and 3 Al at 2.46 Å (of which 1 Ga is now 3.18 Å away), and lies 0.7 Å off the site. Stiff modes rule the phonons' mean energy, so the Huang–Rhys factor is a lower bound. In our tests in GaN, this method's emission peaks were 0.15 to 0.9 eV too low."]}, "run_times": {"this_property": ["Our DFT code, r²SCAN single point (12 atoms, 36 k-points): 12 s on 4 vCPUs (AMD EPYC).", "Our DFT code, HSE06 single point with band energies (12 atoms, 36 k-points, bands at 1 k-point): 69 s on 16 vCPUs (AMD EPYC).", "Our DFT code, r²SCAN single point with band energies (12 atoms, 80 k-points, bands at 4 k-points): 15 s on 4 vCPUs (AMD EPYC).", "Our DFT code, r²SCAN DFPT Γ-point phonons, permittivity and Born charges with their ground state (12 atoms, 4×4×4 k-mesh, 6×6×6 k-mesh for the density and further k-points of its own for the field's response): 83 s on 16 vCPUs (AMD EPYC).", "pydefect, finite-size charge corrections, 13 runs: 2 s each on 4 vCPUs, summing to 26 s.", "Its runs, timed or not, include those on the perfect crystal, and any on an element, but not those behind its hull of competing phases."]}}